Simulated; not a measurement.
{"formula": "KLuMo2O8", "space_group": "P-3m1", "property": "spin–orbit splittings at the band edges", "method": {"name": "r²SCAN with spin–orbit coupling", "program": "dft", "known_error": "In our tests on 11 semiconductors with no atom heavier than tellurium, r²SCAN's split-off energies were typically 5% under the measured ones (in Carrier and Wei, arXiv:cond-mat/0403409), while its gaps are usually too narrow, and its spin splittings have had only one test against measurement (Sakano et al., arXiv:1205.3005)."}, "notes": ["The bands, and so the gap, were made self-consistent with spin–orbit coupling, with no atom moved.", "The crystal has an inversion, which with time reversal keeps every level twofold, so no band's spins are split.", "r²SCAN puts lutetium's filled 4f level too high, so it may form the valence top here or mix into it, where a real crystal's doesn't.", "The remaining notes are on the crystal's structure and ground state.", "In a wide-gap oxide of Ti, V, Nb, Ta, Mo or W, the gap in r²SCAN is typically 0 to 15% below the measured edge of absorption, by our tests."], "structure": {"cell": {"a": 5.899, "c": 7.295}, "sites": [["K", "1a", 0, 0, 0], ["Lu", "1b", 0, 0, 0.5], ["Mo", "2d", "1/3", "2/3", 0.2353], ["O", "2d", "1/3", "2/3", -0.0005], ["O", "6i", 0.1683, 0.8317, 0.314]], "relaxed_in": "r²SCAN", "starting_structure": "a calculated one from the Materials Project"}, "values": {"r²SCAN_gap_without_the_coupling_eV": 4.49, "r²SCAN_gap_with_the_coupling_eV": 4.29, "valence_top_at": "L", "conduction_bottom_at": "Γ", "valence_spin_splitting_meV": 0, "valence_spin_splitting_coefficient_α_eV_Å": 0, "conduction_spin_splitting_meV": 0, "conduction_spin_splitting_coefficient_α_eV_Å": 0}, "ground_state": {"method": "r²SCAN", "program": "dft", "energy_above_hull_meV_per_atom": 21, "magnetic_order": "none"}, "notes_on_the_results": {"notes": ["Without the coupling, neither edge is a threefold level that lies clear of the other bands, so no split-off energy is given.", "The remaining notes are on the crystal's structure and ground state.", "The crystal lies 21 meV per atom above another structure of this formula, a measured one (COD 2243691) in space group Pbcn."]}, "run_times": {"this_property": ["r²SCAN+SOC single point with band energies (12 atoms, 4×4×4 k-mesh, with a search for the band edges over many further k-points): 7 s on 16 vCPUs (Intel Xeon)."]}}